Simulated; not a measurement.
{"formula": "Sr2InTaO6", "space_group": "P2_1/c", "property": "point defect", "of": {"defect": "Ti on Ta's site"}, "method": {"name": "r²SCAN supercell at one k-point, searched from several starting structures in PBEsol, relaxed in VASP, given its energies by single points in our DFT code, corrected for its size, and set against HSE06's band edges", "program": "VASP 6.6.1 for the supercells' structures, with our DFT code for their energies, our DFT code for the band edges and the permittivity, and pydefect 0.10.1 for the correction", "known_error": "Twenty-four acceptors' levels were 0.26 eV from measured ones on average, and mostly too deep, and localised holes were up to 0.8 eV too deep; formation energies were 0.5 eV off for Schottky and Frenkel pairs, nearly all in halides, and a like calculation of neutral oxygen vacancies was 0.8 eV off. All those tests but the oxygen vacancies' had VASP's energies for the supercells, and not our DFT code's. The cells weren't relaxed again in our DFT code, which would usually change the energies only slightly. A capture's relaxation and emission peak are more sensitive to that."}, "notes": ["Charges from +3 to −2 were calculated, in a supercell of 80 atoms whose images lie 11.5 Å apart. There, at one mean-value k-point, away from Γ, VASP relaxed 19 defect structures with PBEsol, and then, with r²SCAN, the best at each charge that the defect held. A relaxation stops, often at its first step in the second functional, once it is predicted to gain under 4 meV more in the first or 8 meV in the second, and that gain is counted. One that runs out of steps may have up to 50 meV left. The size correction (after Kumagai and Oba) uses a static permittivity of 20 to 23 by axis.", "Where Ti has a partly filled d or f shell, its levels are less sure, since r²SCAN misplaces such a shell.", "The remaining notes are on the crystal's structure and ground state.", "In a wide-gap oxide of Ti, V, Nb, Ta, Mo or W, the gap in r²SCAN is typically 0 to 15% below the measured edge of absorption, by our tests."], "values": {"host_band_gap_eV": 5.84, "stable_charges": [1, 0, -1, -2], "further_charges_may_be_stable": true, "transition_levels": [{"charges": "+1/0", "above_valence_band_eV": null, "below_conduction_band_eV": null}, {"charges": "0/-1", "above_valence_band_eV": 1.19, "below_conduction_band_eV": 4.65, "kind": "hole localised at the defect"}, {"charges": "-1/-2", "above_valence_band_eV": 5.46, "below_conduction_band_eV": 0.39}], "formation_energy_with_fermi_level_at_valence_band_top_eV": {"+1": null, "0": 1.49, "-1": 2.68, "-2": 8.14}, "formation_energy_with_fermi_level_in_mid_gap_eV": -0.24, "growth_for_these_energies": {"favours_the_defect": "most", "chemical_potentials_from_elements_at_0_K_eV": {"Ti": -8.89, "Ta": -9.89}, "in_equilibrium_with": ["O₂ gas at 1000 K and 1 bar", "solid SrIn₂O₄ from the Materials Project", "solid Sr₃Ti₂O₇ from the Materials Project"]}, "unpaired_electrons": {"+1": null, "0": 1, "-1": 0, "-2": 1}, "capture_of_a_carrier": {"charge_before": 0, "captures": "electron", "zero_phonon_line_eV": 4.66, "relaxation_energy_eV": 1.03, "mean_phonon_energy_meV": 54, "huang_rhys_factor": 19.2, "classical_barrier_to_nonradiative_capture_eV": 3.17, "emission_peak_if_radiative_eV": 3.62, "emission_width_at_300_K_eV": 0.63}}, "structure": {"cell": {"a": 5.735, "b": 5.766, "c": 9.933, "beta": 125.19}, "sites": [["Sr", "4e", 0.2555, 0.0292, 0.7496], ["In", "2a", 0, 0, 0], ["Ta", "2d", 0.5, 0, 0.5], ["O", "4e", 0.1913, 0.0158, 0.2606], ["O", "4e", 0.2623, 0.7064, 0.0352], ["O", "4e", 0.3327, 0.2264, 0.0375]], "relaxed_in": "r²SCAN", "starting_structure": "a measured one from the Crystallography Open Database"}, "ground_state": {"method": "r²SCAN", "program": "our DFT code", "energy_above_hull_meV_per_atom": 0, "magnetic_order": "none"}, "notes_on_the_results": {"notes": ["Aligned by the mean electrostatic potential, HSE06's valence-band top lies 0.76 eV below r²SCAN's, and its conduction-band bottom 0.31 eV above r²SCAN's, whose gap is 4.78 eV with the supercell's settings. These values leave out spin–orbit coupling, which narrows the ground state's gap by 0.03 eV. Unless it is said below, a deep level stays put while those edges move, so its depth changes by that edge's shift.", "The formation energies and levels are from single points in our DFT code with r²SCAN, at the same k-point, on the structures that VASP relaxed: the perfect cell's and the defect's at charges of +3, +2, +1, 0, −1 and −2, and also as the trapped hole distorts it. The elements' energies are our DFT code's too, as the chemical potentials are. The structures, the spins, the orbitals that decide which states count and the relaxation that follows a capture are VASP's. So are r²SCAN's own gap and band edges above, and the energy by which the perfect crystal traps a carrier, which therefore compares only roughly with the energies here.", "The level (+1/0) isn't settled, since if the localised hole comes out too deep, it comes out too near the valence band. At the level (0/−1) the hole is localised on a single O (one with 1 In, 4 Sr and 1 Ti neighbours). Its energy is taken from the orbital that it empties, in the distorted cell with that orbital filled, since r²SCAN would spread it out, and moves with the valence-band top from r²SCAN to HSE06.", "At a charge of −1, it has 6 O at 1.98 Å, where Ta had 6 O at 1.99 Å. At a charge of −2, with one unpaired electron and 94% of the atoms' spin on one Ti, it has 6 O at 2.03 to 2.07 Å, where Ta had 6 O at 1.99 Å. At a charge of +1, it has 6 O at 1.84 to 2.11 Å, where Ta had 6 O at 1.99 Å, and lies 0.3 Å off the site, and one O atom has moved 0.9 Å off its site, and two O have formed a bond of 1.53 Å. At a charge of 0 the defect has the localised hole. 67% of its orbital is on one O, with 15% on another O nearby. The first O's bond to Ti, of 1.97 Å, lengthens by 0.16 Å, its bond to In, of 2.14 Å, lengthens by 0.05 Å, and its 4 bonds to Sr, of 2.49 to 3.08 Å, lengthen by between 0.02 and 0.11 Å.", "At a charge of 0 the defect can capture an electron from the conduction-band bottom, which frees 4.66 eV. The atoms then move, by 2.4 amu^½ Å in mass-weighted distance, and give 1.03 eV to phonons, so the emission peaks at 3.62 eV. Of that relaxation, 0.36 eV is the correction for the cell's size, mostly for the ions' polarisation beyond it. The motion and its forces are only those within the cell. By the forces that set off that motion, the phonons' mean energy is 54 meV, and so the Huang–Rhys factor is 19. That makes the band 0.56 eV wide at half its height in the cold, and 0.63 eV at 300 K. The two states' parabolas cross 3.2 eV up, which is the classical barrier to capture without light. Any error in HSE06's gap passes into these energies. Stiff modes rule the phonons' mean energy, so the Huang–Rhys factor is a lower bound. This isn't the light of a transition within Ti's own d or f shells, which wasn't calculated. The electron is taken from its band's edge, though by this method it first traps itself in this crystal, by 0.45 eV, which would lower the zero-phonon line by as much. In our tests in GaN, this method's emission peaks were 0.15 to 0.9 eV too low.", "A state at a charge of +2 isn't counted, since this method can't put a further, loosely held hole on the same footing as the trapped first one.", "By this method a hole also traps itself in the perfect crystal, by 0.59 eV, so no more than the rest of its depth binds it to the defect.", "O₂ is taken as no richer than at 1000 K and 1 bar, and all else is at 0 K. With the Fermi level less than 3.16 eV below the conduction-band bottom its energy is below zero, so it would form until it had pushed the Fermi level back.", "By this method, the last electron at a charge of −2 is bound hardly more deeply, if at all, than one that traps itself in the perfect crystal, which gains 0.45 eV with its self-interaction avoided. So it may belong or pass to the host, and that charge may not be stable. The charge 0 is stable by only 0.13 eV, which is within this method's error, so it may not be stable at all. This Ti has no valence electron left to give once the defect's charge is −1, so at +1 the further holes are on the host's atoms. Only the nearest neighbours are listed, so longer bonds may be left out. In such a compound of Ta, HSE06's gap may be too wide as well as too narrow, and the levels' depths err with it. The edges' error also passes into the formation energies of charged states, and of those with a shallow or localised carrier.", "With two or more holes, this defect may have a lower structure than the search found, since two O atoms can then bond, and not every pair was tried. So the values that this is likeliest to change aren't given, and the others are for the structures that were found."]}, "run_times": {"this_property": ["Our DFT code, r²SCAN single point (20 atoms, 36 k-points): 16 s on 4 vCPUs (Intel Xeon).", "Our DFT code, HSE06 single point with band energies (20 atoms, 24 k-points, bands at 6 k-points): 62 s on 16 vCPUs (AMD EPYC).", "Our DFT code, r²SCAN single point with band energies (20 atoms, 64 k-points, bands at 4 k-points): 21 s on 4 vCPUs (Intel Xeon).", "Our DFT code, r²SCAN DFPT Γ-point phonons, permittivity and Born charges with their ground state (20 atoms, 36 k-points, further k-points of its own for the field's response): 56 s on 16 vCPUs (AMD EPYC).", "pydefect, finite-size charge corrections, 29 runs: 1 to 4 s each on 4 vCPUs, summing to 63 s.", "Our DFT code, r²SCAN single point, 8 runs (80 atoms, 1 k-point): from 74 s (charged cell) to 3.0 min (spin-polarised, charged cell) on 4 vCPUs (Intel Xeon), summing to 14 min.", "Our DFT code, r²SCAN single point with band energies (20 atoms, 64 k-points, bands at 14 k-points): 54 s on 4 vCPUs (Intel Xeon).", "Its runs, timed or not, include those on the perfect crystal, and any on an element, but not those behind its hull of competing phases."]}}